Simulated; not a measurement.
{"formula": "Na3RhTi2S6", "space_group": "C2/m", "property": "refractive index and optical absorption", "method": {"name": "r²SCAN by independent particles, moved to HSE06's gap, without excitons, local fields, phonons or spin–orbit coupling", "program": "dft", "known_error": "We have no test on magnets, and in our tests on 54 other crystals with direct gaps over 1.2 eV, it missed the refractive index measured below the gap by 3% on average."}, "notes": ["The onsets share the error of HSE06's gap. In our tests on 44 magnetic insulators of 3d metals, HSE06 missed the measured gap, mostly an edge of absorption, by 0.7 eV on average, and was usually too wide.", "Coordinates of k are in the reciprocal axes of the conventional cell.", "The remaining notes are on the crystal's structure and ground state.", "r²SCAN can choose the wrong magnetic order, or give one to a crystal that really has none."], "caution": "Some of these results are doubtful; see the notes after them.", "values": {"refractive_index_at_long_wavelengths": 3.33, "electronic_permittivity": 11.4, "refractive_index_at_589_nm": 1.79, "refractive_index_at_589_nm_by_polarisation": {"along b": 0.88, "along c": 2.01, "perpendicular to the bc plane": 2.49}, "birefringence_at_long_wavelengths": 1.364, "birefringence_at_589_nm": 1.614, "abbe_number": null, "onset_of_direct_absorption_at_1_per_μm_eV": 1.0, "onset_above_band_gap_eV": 0.03, "onset_of_direct_absorption_at_10_per_μm_eV": 1.17, "direct_absorption_at_589_nm_per_μm": 9.3, "efficiency_of_an_ideal_solar_cell_0.5_μm_thick_by_direct_absorption_percent": 29.4}, "structure": {"cell": {"a": 13.331, "b": 10.73, "c": 6.154, "beta": 98.62}, "sites": [["Na", "2a", 0, 0, 0], ["Na", "2d", 0, 0.5, 0.5], ["Na", "4g", 0, 0.3305, 0], ["Na", "4h", 0, 0.1707, 0.5], ["Rh", "4i", 0.2485, 0, 0.759], ["Ti", "8j", 0.2491, 0.159, 0.2309], ["S", "4i", 0.1484, 0, 0.3982], ["S", "4i", 0.3604, 0, 0.1112], ["S", "8j", 0.1422, 0.1643, 0.875], ["S", "8j", 0.1528, 0.3385, 0.3776]], "relaxed_in": "r²SCAN", "starting_structure": "a calculated one from the Alexandria database"}, "ground_state": {"method": "r²SCAN", "program": "dft", "energy_above_hull_meV_per_atom": 30, "magnetic_order": "ferromagnetic", "kind_of_order_is_decided_in_this_method": false}, "notes_on_the_results": {"notes": ["Every transition is moved up by 0.79 eV, which makes the least direct gap 1.00 eV, as in HSE06. The band gap in HSE06 is 0.97 eV, and without phonons nothing is absorbed between the two.", "The transition across r²SCAN's least direct gap, at a point near k = (0, 0.67, 0), is weak: its Kane energy 2|p|²/m is 0.11 eV, as a mean over polarisations. The first transition at that point whose mean Kane energy is 1 eV or more lies 1.97 eV higher.", "Some polarisation reaches 1 per μm at 1.00 eV, and at 1.15 eV all of them do, a spread of 0.15 eV. The first polarisation lies nearly perpendicular to the ab plane and the last nearly perpendicular to the bc plane, 82° apart.", "Up to 8 eV, the mean ε₂, smoothed by 0.1 eV, has peaks of 19 at 1.5 eV and 8.6 at 4.7 eV.", "Light of 589 nm lies above the direct gap, so the index there is the real part of a complex one, which we haven't tested and which can change fast with the wavelength. The mean index rises by 1.2054 from 656 to 486 nm, for an Abbe number of 0.7, which doesn't count, since the crystal absorbs at or near those wavelengths.", "The mean indices, the absorption, its onsets and the efficiency are from n and k averaged over the three principal polarisations, whose permittivities are the eigenvalues of the complex tensor. The electronic permittivity is the mean of those eigenvalues in the static limit, and so needn't be the mean index squared. At 589 nm the three polarisations have indices of 0.88, 2.02 and 2.49, and coefficients 4πk/λ of 18, 7.3 and 2.7 per μm. The onsets that are given for single polarisations are for linear ones, which needn't be these. Where the polarisations differ much, a real film or powder can be far from their mean, depending on its grains' size and orientation. Strong transitions at lower photon energies push at least one polarisation's ε₁ near or below zero there. Local fields and those transitions' lifetimes would move and weaken that resonance, so the values at this wavelength are only rough.", "Sunlight (AM1.5G) offers 49.8 mA/cm² above the band gap of 0.97 eV, of which a film 500 nm thick on a mirror, with no reflection at its front, absorbs 46.8. With only the radiative loss of a perfect absorber with that gap, a film's efficiency would be 29.4%. That is as uncertain as the absorption near the edge.", "The shift exceeds the gap that it corrects, so the strength of the absorption near the edge is uncertain. Where that absorption is strong, the index is uncertain too, even at long wavelengths. In a magnet one shift for all transitions is crude, and those within an ion's own shell, which colour many such crystals, are missing.", "HSE06 can hold up moments and open a false gap in a compound of a 4d or 5d metal that is really a metal, as many ruthenates and molybdates are.", "The remaining notes are on the crystal's structure and ground state.", "The crystal's relaxation began in space group C2/m with 12 atoms in the primitive cell, and didn't keep that symmetry.", "The magnetic order is undecided, since an order that lay near or below parallel spins in rougher runs has no final run on this structure.", "Calculated moments can open a gap as narrow as this crystal's in one that is really a metal, as r²SCAN's do in TaSe₂, though a real gap may also be wider."]}, "run_times": {"this_property": ["HSE06 single point with band energies (24 atoms, 24 k-points, bands at 6 k-points, spin-polarised): 2.5 min on 16 vCPUs (Intel Xeon).", "HSE06 single point with band energies (24 atoms, 24 k-points, bands at 6 k-points, spin-polarised): 89 s on 32 vCPUs (Intel Xeon).", "PBEsol+U single point, 2 runs (24 atoms, 9 k-points, spin-polarised): 16 to 19 s each on 4 vCPUs (Intel Xeon).", "PBEsol+U search for the lowest filling of the orbitals (24 atoms, 9 k-points, spin-polarised, light settings): 15 min on 4 vCPUs (Intel Xeon).", "r²SCAN single point with independent-particle optics (24 atoms, 90 k-points, 222 bands, k·p interpolation between the k-points, spin-polarised): 2.5 min on 16 vCPUs (Intel Xeon).", "r²SCAN single point with independent-particle optics (24 atoms, 90 k-points, 1 k-point for the optics, 59 empty bands, spin-polarised): 54 s on 16 vCPUs (Intel Xeon).", "Together these used 3.4 vCPU-hours."]}}